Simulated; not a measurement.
{"formula": "Ag2Al2Te3Se", "space_group": "C2", "property": "Bader charges", "method": {"name": "r²SCAN+rVV10, with Bader's analysis of the density", "program": "our DFT code", "known_error": "In our tests on over 100 crystals, our DFT code's and VASP's mean charges of an element differed by 0.01 e in the median, and by about 0.3 e at most, in perchlorates, where our DFT code's match a calculation with all the electrons."}, "notes": ["A Bader charge is not an oxidation state: in a salt it's usually smaller, and in an alloy it also counts how the atoms share the space.", "Our own script averages the atoms' charges, and gives any maximum of the density on a bond between two like atoms of a non-metal or metalloid to those atoms.", "The values leave out spin–orbit coupling.", "The remaining notes are on the crystal's structure and ground state.", "r²SCAN+rVV10 puts Cu's and Ag's filled d levels too high, so such a compound's gap is typically 0.6 to 1.1 eV too narrow, and can close.", "With spin–orbit coupling a gap in r²SCAN+rVV10 is usually too narrow, so it needn't be nearer the real one than the gap without."], "structure": {"cell": {"a": 13.175, "b": 6.289, "c": 6.218, "beta": 117.11}, "sites": [["Ag", "4c", 0.1188, 0, 0.8582], ["Al", "4c", 0.1205, 0.4774, 0.3822], ["Te", "2a", 0, 0.7102, 0], ["Te", "4c", 0.25, 0.7346, 0.7307], ["Se", "2b", 0, 0.27, 0.5]], "relaxed_in": "r²SCAN+rVV10", "starting_structure": "a calculated one from the Open Quantum Materials Database"}, "values": {"mean_charges_e": {"Ag": 0.21, "Al": 2.06, "Te": -1.08, "Se": -1.28}, "mean_basin_volumes_Å3": {"Ag": 24.5, "Al": 7.9, "Te": 43.1, "Se": 35.4}}, "ground_state": {"method": "r²SCAN+rVV10", "program": "our DFT code", "energy_above_hull_meV_per_atom": 15, "magnetic_order": "none"}, "run_times": {"this_property": ["Our DFT code, r²SCAN+rVV10 single point with Bader charges (8 atoms, 180 k-points): 40 s on 4 vCPUs (AMD EPYC)."]}}